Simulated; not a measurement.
{"formula": "Ag3SbF12", "space_group": "P-1", "property": "lattice thermal conductivity", "of": {"temperature_K": 600}, "method": {"name": "the phonons' Boltzmann equation with three-phonon, four-phonon and isotope scattering but none by spins, and wave-like tunnelling between branches, on forces from r²SCAN", "program": "The DFT code, phono3py 4.13 and FourPhonon 1.3, with our own scripts for the force constants", "known_error": "In our tests near 300 K, some in PBEsol, crystals that were too anharmonic for this method or had imaginary modes came out at 0.3 to 4 times the measured value."}, "notes": ["The crystal is taken as perfectly ordered, and any mixing of its elements on one kind of site, as in a solid solution, would usually lower the conductivity, and greatly if their masses differ widely.", "The forces are those of the ferrimagnetic state that was calculated, at 0 K. Heat that the spins carry is left out, and so is their scattering of phonons. That scattering would lower the lattice's part, above all where the spins are disordered. In our test at 300 K, MnF₂, MnO and MnTe, and NiO and Fe₂O₃ with a U, came out at 0.7 to 1.4 times their measured conductivities, but Cr₂O₃ at 3.4 times.", "An element's sites are numbered in the order in which the structure lists them.", "Wavevectors q are in the reciprocal axes of the conventional cell.", "The values leave out spin–orbit coupling.", "The remaining notes are on the crystal's structure and ground state.", "r²SCAN can choose the wrong magnetic order, or give one to a crystal that really has none."], "caution": "Some of these results are doubtful; see the notes after them.", "structure": {"cell": {"a": 5.321, "b": 5.751, "c": 7.857, "alpha": 80.23, "beta": 84.71, "gamma": 87.17}, "sites": [["Ag", "1a", 0, 0, 0], ["Ag", "1b", 0, 0, 0.5], ["Ag", "1e", 0.5, 0.5, 0], ["Sb", "1h", 0.5, 0.5, 0.5], ["F", "2i", 0.1045, 0.0048, 0.7432], ["F", "2i", 0.186, 0.6654, 0.0718], ["F", "2i", 0.2332, 0.3583, 0.414], ["F", "2i", 0.336, 0.2019, 0.0571], ["F", "2i", 0.2991, 0.5129, 0.708], ["F", "2i", 0.3686, 0.8062, 0.4087]], "relaxed_in": "r²SCAN", "starting_structure": "a guess, made by putting other elements into another crystal's structure, and relaxing or resizing it with learned potentials"}, "values": {"conductivity_W_per_m_K": null}, "ground_state": {"method": "r²SCAN", "program": "dft", "energy_above_hull_meV_per_atom": 2, "magnetic_order": "ferrimagnetic"}, "notes_on_the_results": {"notes": ["The conductivity isn't settled, since at 600 K the calculated widths of its phonons are on average 21.9% of their frequencies, counting none as over 100%, and we trust this perturbation theory only up to 8%. Without four-phonon scattering, whose calculated rates are unsure once they are so high, the mean width would be 9.4%. The fitted force constants give no imaginary phonon.", "The solution itself came to 0.86 W/(m K), as a mean over directions. That and the figures below may be far off, and count as no values. In our tests, crystals that were too anharmonic mostly came out at 0.4 to 0.9 times their measured conductivities, but CuI at 4 times. The force constants were fitted to the forces in 142 randomly displaced supercells, without the long-range forces of Born charges, for which the crystal's gap in r²SCAN is too narrow.", "By direction, the solution came to 0.79 W/(m K) along a, 0.86 along b and 0.96 along c, and its principal values are 0.73, 0.85 and 1.00. The lowest lies 42° from a.", "The heat capacity is 2.68 MJ/(m³ K). In displacements as large as classical thermal motion's, the cubic forces are 29% of the harmonic ones. The strongest bonds set that figure, which says little of a loosely held atom. Over all the modes, most of which carry little heat, the phonons' widths are on average 21.9% of their frequencies, and would be 9.4% without four-phonon scattering. Four-phonon collisions make 44% of the scattering of those that carry the heat.", "Half of the heat is carried by phonons below 43 cm⁻¹, and nine tenths below 442, in a spectrum that reaches 672 and whose widest gap runs from 630 to 671. Half is carried by free paths of over 0.85 nm, in modes that hold 3.6% of the heat capacity. Half is carried by phonons that are faster than 1.8 km/s, and half by those that live longer than 0.56 ps. These medians follow whichever modes still carry the heat, so more scattering can raise them.", "By frequency, in steps of 50 cm⁻¹ from zero, the shares of the heat are 54, 9, 5, 4, 4, 3, 1, 4, 8 and 5%, with 3% above 500. By branch, counted from the lowest at each wavevector, the first 6 carry 21, 20, 12, 3, 2 and 1%, and the other 42 together 41%.", "These are the 8 modes with the largest shares of the heat on this mesh of 405 wavevectors, each with its number of equivalent wavevectors, its frequency, speed and lifetime, and their joint share: branch 2 at q = (0, 0, 1/5), ×2, 11 cm⁻¹, 1.8 km/s, 8.8 ps, 1.9%; branch 1 at q = (0, 0, 1/5), ×2, 11 cm⁻¹, 1.4 km/s, 13 ps, 1.5%; branch 3 at q = (0, 1/9, 0), ×2, 20 cm⁻¹, 3.0 km/s, 2.8 ps, 1.2%; branch 2 at q = (1/9, 0, 1/5), ×2, 20 cm⁻¹, 2.5 km/s, 3.3 ps, 1.1%; branch 1 at q = (1/9, 0, 0), ×2, 6 cm⁻¹, 1.4 km/s, 9.9 ps, 1.0%; branch 2 at q = (0, 1/9, 0), ×2, 13 cm⁻¹, 2.3 km/s, 4.0 ps, 1.0%; branch 1 at q = (0, 1/9, 0), ×2, 6 cm⁻¹, 1.2 km/s, 16 ps, 0.9%; branch 3 at q = (1/9, 0, 0), ×2, 19 cm⁻¹, 2.7 km/s, 2.5 ps, 0.9%. The modes nearest Γ also stand for the longer waves that the mesh misses, so their shares, and those of the lowest frequencies, depend on the mesh. The four-phonon rates are sampled at random, so the lifetime and share of a mode that is scattered mostly that way can be far off.", "It would be 42% higher without four-phonon scattering, the same with one isotope of each element, and 2% lower by relaxation times, which treat every collision as resisting the flow. Tunnelling between modes gives 64% of it, or 0.55 W/(m K), which is left out of the shares of the heat above. Our own correction for the longest sound waves, which phono3py's mesh samples poorly, gives 3% of the conductivity. In grains of 100 nm, whose walls scatter every phonon, it is 0.85 W/(m K), or 99% as much. That includes 0.55 W/(m K) of tunnelling, which was calculated again with the walls' scattering added to the modes' widths. Of the heat in those grains, tunnelling aside, half is carried below 45 cm⁻¹ and nine tenths below 442, and the lowest three branches carry 51%. With tunnelling, the conductivity within such a grain is 0.78 W/(m K) along a, 0.85 along b and 0.95 along c. Tunnelling isn't calculated again for the mean values without four-phonon scattering and with one isotope of each element, but is held at 0.55 W/(m K).", "By the fitted force constants, the lowest optical mode at Γ is 43 cm⁻¹, with 47% of its kinetic energy on Ag (22% on Ag3 and 15% on Ag1), 32% on F and 21% on Sb; and the lowest mode of the waves that double the cell, at q = (0, 0, 1/2), is 23 cm⁻¹, with 37% of its kinetic energy on F, 33% on Sb and 30% on Ag (30% on Ag2). Under 40 cm⁻¹ the fit can be off by tens of cm⁻¹, and can hide a weak instability. A mode can be low because its atoms are heavy, so these shares needn't show which atom is held most loosely.", "At 600 K its phonons are strongly damped. Heat then also shifts their frequencies, which is left out, and can change the value by a third or more.", "A separate calculation of its harmonic spectrum, by frozen waves, found no imaginary mode at its own wavevectors.", "The remaining notes are on the crystal's structure and ground state.", "Its opposed Ag moments are equal, as in an antiferromagnet, and it counts as ferrimagnetic only because no symmetry relates their sites.", "Without a U, the gap in r²SCAN of a compound with moments on an open d shell can be several times too narrow."]}, "run_times": {"this_property": ["Drawing of randomly displaced supercells: 3 s on 4 vCPUs (AMD EPYC).", "r²SCAN single point, 146 runs (spin-polarised): from 35 s (48 atoms, 24 k-points) to 2.9 min (80 atoms, 48 k-points) on 16 vCPUs, summing to 2.9 h.", "phono3py and FourPhonon, phonon Boltzmann transport with three-phonon scattering and randomly sampled four-phonon processes, after a fit of force constants to given forces (16 atoms, 405 three-phonon q-points): 19 min on 16 vCPUs (AMD EPYC).", "Together these used 52 vCPU-hours."]}}